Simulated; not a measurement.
{"property": "capture of carriers at a defect's level", "host": "β-Ga₂O₃", "formula": "Ga2O3", "space_group": "C2/m", "defect": "Li on a site of Ga next to an interstitial Li", "symbol": "Li_Ga–Li_i", "level": "(+1/0)", "lies_on": "site 1 of Ga's 2 kinds (4 O at a mean 1.84 Å in the crystal)", "series": ["Capture at the levels of Li_Ga–Li_i in β-Ga₂O₃", "Capture at the (+1/0) level of Li_Ga in β-Ga₂O₃, alone and with a neighbouring defect", "Capture at the (+1/0) level of Li_i in β-Ga₂O₃, alone and with a neighbouring defect"], "method": "Every value is calculated by DFT, and not measured, in our plane-wave PAW DFT code. Each is under its method's name: the screened hybrid HSE06; DD-r²SCAN, which is r²SCAN with a share of 1/ε∞ = 0.265 of unscreened exact exchange; the middle-range hybrid HISS; or plain r²SCAN, whose gap is too narrow. The cell has 170 sites, on r²SCAN's lattice, with one mean-value k-point and smooth cutoffs centred on 510 eV (HSE06 and HISS) and 540 eV (DD-r²SCAN and r²SCAN). Each charge's start came from a search of many sites, shapes and spins in r²SCAN and HSE06, on an earlier build. HSE06 relaxed those starts. To find two states that a downhill path joins, one charge's structure is then given the other charge and relaxed. Each method relaxed both states at those spins, and followed each along the line through the minima, with closed shells kept unpolarised. Lower electronic states were searched for at both minima's structures, and not at the other points. The points take a looser SCF tolerance than the default, which moved a test's energy by under 0.2 meV. Where the carrier leaves its orbital on the defect, the difference of the two curves is extended as a straight line. Levels have Kumagai and Oba's correction (Phys. Rev. B 89, 195205), and count from that method's own band edges. The ions beyond the cell are added, as a second vibration that a point charge displaces, to the relaxation energies, Huang–Rhys factors, light, barriers and cross-sections. Cross-sections follow Alkauskas, Yan and Van de Walle (Phys. Rev. B 90, 075202), on each method's anharmonic curves. All take HSE06's electron–phonon coupling with the bands within 26 meV of the edge, uncorrected for the cell's charge, and a point charge's Sommerfeld factor at HSE06's harmonic mean mass. That analysis is by our own code. There is no spin–orbit coupling, dispersion term, vibrational entropy or narrowing of the gap by vibrations.", "lab_check": {"result": "This kind missed most of the marks that were set before it was compared with measurements. Only its levels passed. The figures are HSE06's, mostly for Si, Ge and GaN, and no gate oxide or silicon nitride was checked.", "levels": "Passed in HSE06 and DD-r²SCAN, and missed in the other two. 55 of 57 were found, and missed by 0.13 eV on average (10% of the gap), and by up to 0.67. DD-r²SCAN's missed by 0.13, HISS's by 0.18 and r²SCAN's by 0.28. Differences within a host missed by 0.14 eV, which is 90% of their mean size, though those over 0.2 eV had the right sign in 93% of pairs. The only three in oxides (Ga₂O₃ and ZnO) were all about 0.4 eV too shallow (34 to 71% of their depth). HSE06's gaps of GaN and AlN are 8% too narrow, and the other hybrids' 5 to 16% too wide. Oxides' gaps may be further off.", "relaxation_energies": "Missed. 20 were too large by 0.17 eV on average (53% of the measured mean), as an offset and not a factor, and the other hybrids' were larger still. In GaN about 0.07 eV of that comes from how the measured ones are defined. Changes within a host were good to 28%, and those over 0.1 eV had the right sign in 96% of pairs. Ten phonon energies were 37% too low, largely as they leave out the ions beyond the cell.", "light": "Missed. All 16 energies were too low, by 0.45 eV on average (17%; DD-r²SCAN's missed by 12% and HISS's by 11%) and by up to 1.3 in ZnO, though changes over 0.2 eV within a host all had the right sign. Ten widths in GaN were within 11% on average, but their order was unreliable.", "cross_sections": "Missed badly. 30 of 44 got a value. The 16 that release under three times their relaxation energy were off by a median factor of 10, and by up to 10⁵. The other 14 were off by a median factor of about 6,000, and by up to 10¹⁰ or more, nearly all too low, as were all 7 at attractive centres.", "barriers": "Missed. The cross-sections' own had a value for only 11, which missed by 0.02 eV on average, or as much as their size. Of the 16 classical barriers on the curves, 8 were under 0.1 eV, and the rest were 0.12 to 2.3 eV. So a high barrier or a small cross-section here doesn't show that the real capture is slow."}, "known_error": "A random sample, of 69 levels of 25 defects, was repeated in HSE06 in a cell about twice as large, at one k-point. In gaps over 2 eV the levels moved by 0.3% of the gap on average, the relaxation energies by 1.5% of their mean and the barriers by 5% of theirs. In narrower gaps those were 1.3%, 7% and 27%, the last mostly in a few cases. Cross-sections typically moved under twofold, but at worst by over 10⁵ (in Ge). By the later, fuller set of those repeats, about one in nine distances between the minima, and one in seven Huang–Rhys factors, moved by 10% or more. Searching 26 crossings in all coordinates changed their barriers by about 20% of their mean, and lowered 5 by over 0.1 eV. In a small cell, VASP's HSE06 repeated 172 sums of the two relaxation energies to 0.3% of their mean in the wider gaps, and to 0.5% in the narrower. In one more it ended in another electronic state, and was 55% higher. A barrier that rests on an extended curve is rough. Searching 61 defects again, with three times the random moves, found a lower state at 7 of their 183 stable charges (4%).", "definitions": "Q is the mass-weighted distance along the straight line from the higher charge's minimum (x = 0) to the lower's (x = 1). A charge's relaxation energy is its energy at the other's structure above its own minimum. Its phonon energy is from the cell's curvature along Q about that minimum, and its Huang–Rhys factor counts the phonons in its relaxation. A barrier on the curves is the least classical energy at which the two states meet, with the carrier at its band's edge. Tunnelling or a crossing off the line can make a real activation energy far lower, and a repulsive centre's field adds to it. Marcus's is (released − λ)²/4λ, for the mean relaxation energy λ, where the two are within twofold. A capture is inverted if it releases more than the final charge's relaxation energy. Light's energies are vertical ones, between the level and that band's edge. They're given where they lie in the gap and both charges keep the carrier on the defect, and don't show that it glows. A width is at half height, for a Gaussian. It takes one vibration along the line for all those in the cell, and so is narrower than they would give wherever soft and stiff ones both take part. A cross-section is for direct capture by many phonons alone, into one final structure, and is the coefficient over √(3kT/m), with the density-of-states mass. It leaves out capture through excited or hydrogen-like states, other vibrations, Auger capture and light, so a real one can be far larger. The carrier is taken to be in its band, though many oxides trap holes by themselves. A host's atom between the sites, with an empty site beside it, has sometimes just swung aside by about 1 Å, with its bonds whole. A small v is a vacancy.", "notes_with_values_in_HSE06_unless_they_name_another_method": ["In this host HSE06 traps a hole with no defect, about 0.24 eV from its band's edge. So a defect binds one only by as much as its level is deeper than that.", "Some of these results are doubtful; see the notes after them."], "band_gap_eV": {"HSE06": 4.21, "DD-r²SCAN": 5.54, "HISS": 5.39, "r²SCAN": 3.02}, "level_above_valence_band_eV": {"HSE06": 1.01, "DD-r²SCAN": 1.77, "HISS": 1.58, "r²SCAN": 0.3}, "distance_between_the_minima_u½Å": {"HSE06": 2.41, "DD-r²SCAN": 2.46, "HISS": 2.52, "r²SCAN": 2.14}, "longest_move_of_an_atom_Å": {"HSE06": 0.27, "DD-r²SCAN": 0.21, "HISS": 0.2, "r²SCAN": 0.25}, "part_of_each_relaxation_energy_from_ions_beyond_the_cell_eV": 0.3, "states": [{"charge": 1, "net_spin_μB": 2, "structure_in_HSE06": "One Li lies between the sites, with 4 O at 1.84 to 2.12 Å and 1 Li at 2.39 Å. One Li lies between the sites, with 4 O at 1.75 to 2.03 Å, 1 Ga at 2.30 Å and 1 Li at 2.39 Å. A 4-fold site of Ga is empty, 1.04 Å from the Li and 1.55 Å from the Li. Those two atoms are 2.39 Å apart.", "relaxation_is_a_rough_one_from_an_extended_curve_in": "r²SCAN", "relaxation_energy_eV": {"HSE06": 1.1, "DD-r²SCAN": 1.28, "HISS": 1.35, "r²SCAN": 0.74}, "phonon_energy_meV": {"HSE06": 36, "DD-r²SCAN": 37, "HISS": 37, "r²SCAN": 33}, "Huang_Rhys_factor": {"HSE06": 26.0, "DD-r²SCAN": 31.0, "HISS": 32.0, "r²SCAN": 17.0}}, {"charge": 0, "net_spin_μB": 1, "structure_in_HSE06": "One Li lies between the sites, with 4 O at 1.76 to 2.18 Å and 1 Li at 2.36 Å. One Li lies between the sites, with 4 O at 1.75 to 2.10 Å, 1 Ga at 2.32 Å and 1 Li at 2.36 Å. A 4-fold site of Ga is empty, 1.07 Å from the Li and 1.49 Å from the Li. Those two atoms are 2.36 Å apart.", "relaxation_energy_eV": {"HSE06": 1.29, "DD-r²SCAN": 1.44, "HISS": 1.5, "r²SCAN": 0.84}, "phonon_energy_meV": {"HSE06": 40, "DD-r²SCAN": 42, "HISS": 42, "r²SCAN": 38}, "Huang_Rhys_factor": {"HSE06": 29.0, "DD-r²SCAN": 31.0, "HISS": 32.0, "r²SCAN": 18.0}}], "electron_capture": {"reaction": "Li_Ga–Li_i(+1) + e⁻ → Li_Ga–Li_i(0)", "centre": "attractive", "energy_released_eV": {"HSE06": 3.2, "DD-r²SCAN": 3.77, "HISS": 3.81, "r²SCAN": 2.72}, "barrier_rests_on_an_extended_curve_in": "HSE06, DD-r²SCAN, HISS and r²SCAN", "Marcus's_barrier_eV": {"HSE06": 0.84, "DD-r²SCAN": 1.07, "HISS": 1.01, "r²SCAN": 1.17}, "emitted_light_eV": {"HSE06": 1.91, "DD-r²SCAN": 2.33, "HISS": 2.32, "r²SCAN": 1.88}, "its_width_at_0_K_eV": {"DD-r²SCAN": 0.62, "HISS": 0.63}, "absorbed_light_that_frees_the_carrier_eV": {"DD-r²SCAN": 5.04, "HISS": 5.16}, "doubts_on_the_cross_section": "The coupling along the line is very weak, as it is where symmetry forbids it, so other vibrations, or a band just past the edge, may carry the capture. An attractive centre often captures much faster through its hydrogen-like states.", "direct_multiphonon_cross_section_at_300_K_cm²": {"HSE06": 1.3e-22, "DD-r²SCAN": "under 1e-24", "HISS": "under 1e-24", "r²SCAN": "under 1e-24"}, "in_HSE06": {"coupling_eV_per_u½Å": 0.0017, "coupling_taken_at": "Li_Ga–Li_i(0)", "Sommerfeld_factor_at_300_K": 7.7, "coefficient_at_300_K_cm³_per_s": 2.9e-15, "cross_section_cm²": {"150 K": 1.5e-23, "450 K": 1.2e-21}, "its_activation_energy_near_300_K_eV": 0.13}}, "hole_capture": {"reaction": "Li_Ga–Li_i(0) + h⁺ → Li_Ga–Li_i(+1)", "centre": "neutral", "energy_released_eV": {"HSE06": 1.01, "DD-r²SCAN": 1.77, "HISS": 1.58, "r²SCAN": 0.3}, "barrier_rests_on_an_extended_curve_in": "DD-r²SCAN, HISS and r²SCAN", "barrier_on_the_curves_eV": {"HSE06": 0.0, "DD-r²SCAN": 0.06, "HISS": 0.01, "r²SCAN": 0.08}, "Marcus's_barrier_eV": {"HSE06": 0.01, "DD-r²SCAN": 0.03, "HISS": 0.0, "r²SCAN": 0.08}, "emitted_light_eV": {"DD-r²SCAN": 0.5, "HISS": 0.23}, "absorbed_light_that_frees_the_carrier_eV": {"HSE06": 2.3, "DD-r²SCAN": 3.21, "HISS": 3.07, "r²SCAN": 1.15}, "doubts_on_the_cross_section": "The coupling was taken at a minimum beyond the stretch over which the curves follow one orbital, so it may be another orbital's. The coupling is that of one of several orbitals of nearly the same energy, so the carrier's own may differ.", "direct_multiphonon_cross_section_at_300_K_cm²": {"HSE06": 5.8e-15, "DD-r²SCAN": 1.4e-15, "HISS": 4.5e-15, "r²SCAN": 3.5e-16}, "its_range_among_the_hybrids_in_decades": 0.6, "in_HSE06": {"coupling_eV_per_u½Å": 0.015, "coupling_taken_at": "Li_Ga–Li_i(+1)", "Sommerfeld_factor_at_300_K": 1.0, "coefficient_at_300_K_cm³_per_s": 3.5e-08, "cross_section_cm²": {"150 K": 9.1e-15, "450 K": 4.2e-15}, "its_activation_energy_near_300_K_eV": -0.02}}, "agreement_between_methods": {"the_level_lies": {"in the gap's lower half": "HSE06, DD-r²SCAN, HISS and r²SCAN"}, "the_lower_barrier_on_the_curves_is": {"the hole's": "HSE06, DD-r²SCAN, HISS and r²SCAN"}, "the_electron's_capture_is": {"inverted": "HSE06, DD-r²SCAN, HISS and r²SCAN"}, "the_hole's_capture_is": {"not inverted": "HSE06 and r²SCAN", "inverted": "DD-r²SCAN and HISS"}, "range_of_λ_among_the_hybrids_as_percent_of_its_mean": 17}, "atoms_in_HSE06": {"orbital_that_takes_the_carrier": "By Löwdin's projections at x = 0.5 and one k-point, which can make like atoms differ, it has 67% on O3 (mostly p) and 16% on O9 (mostly p), and 2% on the half of the atoms that is furthest from the defect.", "bonds_and_near_distances_that_change_most_Å_from_+1_to_0": ["O3–O9 2.40 → 2.78", "Ga2–O3 1.996 → 1.843", "O3–Li1 1.861 → 1.759", "Ga3–O3 1.879 → 1.777", "O5–Li2 2.025 → 2.096", "Ga2–O8 2.065 → 2.133", "O7–Li1 2.119 → 2.185"], "columns": "atom | place at x = 0, in Å from the defect's middle | move to x = 1, in Å | moments at x = 0 and 1, in μB | Bader charges likewise", "nearest_atoms": ["Li1 | -1.10 0.00 0.15 | -0.02 -0.06 0.04 | 0.01 0.01 | 0.89 0.88", "Li2 | 1.28 0.01 0.17 | -0.05 -0.05 -0.03 | 0.00 0.00 | 0.88 0.88", "O1 | 0.16 0.00 1.50 | 0.01 0.00 0.02 | 0.00 0.00 | -1.44 -1.44", "O2 | 1.31 0.00 -1.69 | 0.00 0.01 -0.02 | 0.00 0.00 | -1.37 -1.37", "O3 | -1.20 -1.61 -0.79 | -0.05 0.03 0.09 | 0.72 0.00 | -0.87 -1.38", "O4 | -1.21 1.60 -0.78 | 0.00 -0.01 0.06 | 0.72 0.76 | -0.87 -0.84", "O5 | 2.69 1.46 0.22 | 0.00 0.00 -0.01 | 0.00 0.00 | -1.37 -1.37", "O6 | 2.70 -1.46 0.21 | -0.01 0.01 0.00 | 0.00 0.00 | -1.37 -1.37", "O7 | -3.22 0.00 0.20 | -0.09 0.03 0.02 | 0.02 0.01 | -1.36 -1.36", "Ga1 | 3.20 0.00 -1.11 | -0.01 0.00 0.00 | 0.00 0.00 | 2.02 2.02", "Ga2 | -3.18 -1.55 -1.00 | 0.11 -0.02 0.05 | 0.01 0.00 | 2.04 2.04", "Ga3 | -0.12 -3.08 -0.34 | -0.10 0.10 -0.01 | 0.01 0.00 | 1.98 1.97", "O8 | -2.99 0.00 -2.35 | 0.02 0.03 -0.01 | 0.00 0.00 | -1.34 -1.34", "O9 | -0.65 -1.53 -3.13 | 0.07 0.01 -0.27 | 0.18 0.00 | -1.23 -1.33", "O10 | -0.65 1.52 -3.13 | 0.02 0.00 -0.03 | 0.17 0.13 | -1.24 -1.27", "O11 | -3.41 -3.04 0.20 | -0.09 -0.04 0.02 | 0.02 0.00 | -1.33 -1.34"]}, "curves_in_HSE06": {"columns": "x | Q in u½Å | the cell's energy in eV above its own minimum, of Li_Ga–Li_i(+1) | of Li_Ga–Li_i(0). Brackets mark a point that the curve leaves out, as one charge's electrons are changing their state there or before it, and a dash one that wasn't obtained.", "points": ["-1.57 | -3.78 | 2.624 | –", "-1.18 | -2.85 | 1.420 | –", "-0.79 | -1.91 | 0.615 | –", "-0.40 | -0.96 | 0.150 | (1.315)", "0.00 | 0.00 | 0.000 | (0.995)", "0.25 | 0.60 | 0.056 | 0.613", "0.50 | 1.20 | 0.217 | 0.273", "0.75 | 1.80 | 0.473 | 0.069", "1.00 | 2.41 | 0.799 | 0.000", "1.36 | 3.27 | (1.234) | 0.144", "1.73 | 4.16 | – | 0.608", "2.10 | 5.04 | – | 1.412", "2.47 | 5.94 | – | 2.617"]}, "host_crystal": {"primitive_cell_Å": ["0.0000 3.0398 0.0000", "-1.3888 0.0000 5.6410", "6.1283 -1.5199 0.0022"], "supercell_matrix": [[-2, -2, -1], [-4, 1, 0], [1, -1, -2]], "nearest_image_Å": 12.6, "means_over_directions_in_r²SCAN": {"optical_permittivity": 3.78, "static_permittivity": 11.0, "mean_longitudinal_optical_phonon_meV": 80}, "masses_of_one_band_and_valley_in_HSE06": {"electron": {"density_of_states": 0.27, "harmonic_mean": 0.27}, "hole": {"density_of_states": 3.7, "harmonic_mean": 3.6}}}, "notes_on_the_results": {"notes_with_values_in_HSE06_unless_they_name_another_method": ["The search for starts, in HSE06 or r²SCAN, met a state a little under its own lowest Li_Ga–Li_i(+1), at this charge or another, in which the host had rearranged further or another defect had formed. That state wasn't taken as a start.", "The search for starts, in HSE06 or r²SCAN, met a state a little under its own lowest Li_Ga–Li_i(0), at this charge or another, in which the host had rearranged further or another defect had formed. That state wasn't taken as a start.", "In HSE06 and r²SCAN the carrier changes its orbital on the defect between the minima. The curves keep to one orbital, so barriers beyond that change are less sure."]}, "run_times": ["HSE06 relaxation and search for lower electronic states in our DFT code, 3 runs (171 atoms): 42 to 66 s each on one H100.", "HSE06 in our DFT code: both charges' relaxations, the points of both curves, and the searches for lower electronic states (171 atoms): 258 s on one H100.", "HSE06 relaxation of the perfect supercell, and band edges in the primitive cell, in our DFT code (170 atoms): 19 s on one H200.", "HSE06 electron–phonon couplings with the band edges in our DFT code (171 atoms): 212 s on one H100.", "DD-r²SCAN in our DFT code: both charges' relaxations, the points of both curves, and the searches for lower electronic states (171 atoms): 368 s on one H100.", "DD-r²SCAN relaxation of the perfect supercell, and band edges in the primitive cell, in our DFT code (170 atoms): 17 s on one H200.", "HISS in our DFT code: both charges' relaxations, the points of both curves, and the searches for lower electronic states (171 atoms): 339 s on one H100.", "HISS relaxation of the perfect supercell, and band edges in the primitive cell, in our DFT code (170 atoms): 51 s on one H200.", "r²SCAN in our DFT code: both charges' relaxations, the points of both curves, and the searches for lower electronic states (171 atoms): 1,483 s on 32 vCPUs (AMD EPYC 9755).", "r²SCAN relaxation of the perfect supercell, and band edges in the primitive cell, in our DFT code (170 atoms): 20 s on 32 vCPUs (AMD EPYC)."]}